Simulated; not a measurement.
{"formula": "KHgInF6", "space_group": "P-31c", "property": "spin–orbit splittings at the band edges", "method": {"name": "r²SCAN with spin–orbit coupling", "program": "dft", "known_error": "In our tests on 11 semiconductors with no atom heavier than tellurium, r²SCAN's split-off energies were typically 5% under the measured ones (in Carrier and Wei, arXiv:cond-mat/0403409), while its gaps are usually too narrow, and its spin splittings have had only one test against measurement (Sakano et al., arXiv:1205.3005)."}, "notes": ["The bands, and so the gap, were made self-consistent with spin–orbit coupling, with no atom moved.", "The crystal has an inversion, which with time reversal keeps every level twofold, so no band's spins are split.", "The remaining notes are on the crystal's structure and ground state.", "The gap of a halide in r²SCAN is typically 25 to 35% too narrow, by our tests.", "With spin–orbit coupling a gap in r²SCAN is usually too narrow, so it needn't be nearer the real one than the gap without."], "values": {"r²SCAN_gap_without_the_coupling_eV": 3.58, "r²SCAN_gap_with_the_coupling_eV": 3.42, "valence_top_at": "Γ", "conduction_bottom_at": "Γ", "valence_spin_splitting_meV": 0, "valence_spin_splitting_coefficient_α_eV_Å": 0, "conduction_spin_splitting_meV": 0, "conduction_spin_splitting_coefficient_α_eV_Å": 0}, "structure": {"cell": {"a": 5.932, "c": 10.663}, "sites": [["K", "2b", 0, 0, 0], ["Hg", "2c", "1/3", "2/3", 0.25], ["In", "2d", "2/3", "1/3", 0.25], ["F", "12i", 0.0287, 0.3817, 0.6437]], "relaxed_in": "r²SCAN", "starting_structure": "a calculated one from the Alexandria database"}, "ground_state": {"method": "r²SCAN", "program": "dft", "energy_above_hull_meV_per_atom": 38, "magnetic_order": "none"}, "notes_on_the_results": {"notes": ["Without the coupling, neither edge is a threefold level that lies clear of the other bands, so no split-off energy is given."]}, "run_times": {"this_property": ["r²SCAN+SOC single point with band energies (18 atoms, 48 k-points, with a search for the band edges over many further k-points): 14 s on 16 vCPUs (Intel Xeon)."]}}